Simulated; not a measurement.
{"subject": "Diffusion of one Y adatom on Re(0001)", "series": ["Adatoms on Re(0001), in which the adatom changes", "Y adatoms on metals' close-packed faces, in which the substrate's metal changes"], "substrate": "The cell has Re₆₄ and one adatom, in 11.01 × 11.01 Å at 60°, and is 22.2 Å high. It was cut from the hcp crystal (a = 2.752 Å in r²SCAN+rVV10, and r²SCAN+rVV10's c/a of 1.618), with close-packed rows along x, and its lowest 32 atoms are held. The clean slab was relaxed in each semilocal method, also from one random shake, which found nothing lower by over 0.02 eV. No other reconstruction was tried, whatever the real face does.", "method": {"r²SCAN+rVV10": "Plane-wave PAW in the DFT code, with a cutoff of 450 eV (the middle of a smooth one), 3 × 3 k-points centred on Γ, Gaussian smearing of 0.15 eV extrapolated to zero, and a dipole correction. Sites and saddles were run without spin, unless a test of each found a lower magnetic state. Each site and saddle is converged to 0.03 eV/Å on DFT's own forces, and each saddle's DFT curvature along its path is negative or nearly zero, unless a doubt says otherwise. Forces had an SCF tolerance of 1e-6 eV an atom, which is looser than the default. Each energy had the default, and the program's search for lower electronic states.", "PBEsol": "Converged in the same way at its own lattice constant (-0.0%), with a cutoff of 420 eV. Its points began at r²SCAN+rVV10's, and it had no search of its own for other sites or paths.", "RPBE": "Converged in the same way at its own lattice constant (+1.2%), with a cutoff of 420 eV. Its points began at r²SCAN+rVV10's, and it had no search of its own for other sites or paths.", "search": "The learned potential PET-MAD-S v1.6.0 and then PET-OMat-S v1.0.0, corrected to this case's 17 r²SCAN+rVV10 points, proposed the structures. From 6 unlike places it found 1 site and traced 1 path between sites, and 2 exchanges with one surface atom, of which DFT followed the lowest if it came within about 0.6 eV of the hops. Every energy here is DFT's, but which sites a saddle joins, and the stability of each point in other directions, rest on that corrected potential. An exchange that DFT didn't follow can still end far below the adatom's lowest site.", "left_out": "The energies have no zero-point or thermal part, and no spin–orbit coupling. The cell is neutral, and the surface has no defects but those named."}, "known_errors": ["Against 87 measured barriers on flat faces, mostly of metals, r²SCAN+rVV10's median error is 26% (0.08 eV), more often too high than too low, which misses our mark of 20%. Between cases that share an adatom or a substrate and differ by over 0.1 eV, it has the right order in 169 of 186 pairs, with a mean error of 47% of the mean difference. The measurements have errors too, and those of different laboratories sometimes differ severalfold. On the 67 that all three have, the median errors are 25% in r²SCAN+rVV10, 26% in PBEsol and 19% in RPBE.", "Against 26 measured adsorption energies of metal atoms, nearly all on metals, r²SCAN+rVV10's median error is 26% (0.53 eV; always guessing the measured median gives 15%), and it binds too strongly in 21. That misses our mark of 10%.", "A harder search from other starts, begun on another potential, was made for 24 random cases of this sort. It changed none of 31 barriers by over 0.03 eV, and 2 more had a value in only one of the searches. Rearranged structures are only met by chance, and it met one over 0.1 eV below the usual search's lowest in 1 of those cases. In one its lowest site was 1.6 eV (20%) higher.", "In 15 random cases on flat metals, two more layers with a finer k-mesh and more vacuum changed barriers by a mean of 0.01 eV (2% of their mean size) and at most 0.03 eV, and adsorption energies by a mean of 0.04 eV (1% or less of their mean size) and at most 0.14 eV. In 1 case the larger cell gave no barrier. In one more the two cells' lowest sites were unlike structures, 2.8 eV apart.", "In 11 random cases on flat metals, a wider cell changed barriers by a mean of 0.01 eV (3% of their mean size) and at most 0.07 eV, and adsorption energies by a mean of 0.04 eV (1% of their mean size) and at most 0.11 eV. In one more the two cells' lowest sites were unlike structures, 1.1 eV apart."], "meanings": "An adsorption energy is from the clean slab and the free atom, and is negative where the atom binds. A barrier for hopping is the highest saddle on the lowest route that was found from the adatom's lowest site to a copy of it, less that site's energy. A structure counts as rearranged, and not as a site, if an atom of the slab has left its place, or if the adatom lies over 2 Å below where it would touch the slab from above (by covalent radii).", "energies_eV": {"barrier for hopping, in the easiest direction": {"r²SCAN+rVV10": 0.222, "PBEsol": 0.201, "RPBE": 0.194}, "adsorption energy": {"r²SCAN+rVV10": -5.816, "PBEsol": -5.969, "RPBE": -4.935}}, "agreement_between_methods": ["The barrier for hopping spans 0.028 eV among these 3 methods, or 14% of their mean size.", "The adsorption energy spans 1.034 eV among these 3 methods, or 19% of their mean size.", "They agree on the sign of each energy that more than one of them gives."], "rates_per_second": {"about": "At 25, 100, 250 and 400 °C, for crossing one copy of that saddle from the site that its barrier counts from, by transition-state theory with no tunnelling or recrossing. Every method takes r²SCAN+rVV10's prefactors, which treat the adatom alone, on a held slab, as a quantum harmonic oscillator. The prefactors haven't been checked against measurements, and an error of 0.1 eV in a barrier changes a rate 49-fold at 25 °C and 5.6-fold at 400 °C.", "hopping, in the easiest direction": {"prefactor": "2.9e12, 2.9e12, 2.9e12, 2.9e12 (from vibrations of 1.8, 1.8 and 5.8 THz at the site, and 1.1 and 5.7 THz across the saddle)", "r²SCAN+rVV10": "5.1e8, 2.9e9, 2.1e10, 6.2e10", "PBEsol": "1.1e9, 5.5e9, 3.3e10, 8.9e10", "RPBE": "1.5e9, 6.9e9, 3.9e10, 1.0e11", "fastest_over_slowest": "3, 2.4, 1.9, 1.6"}}, "routes_in_r²SCAN+rVV10": {"barrier for hopping, in the easiest direction": "Routes of this height span the whole plane. On the corrected potential one of them has 1 move, of 2.8 Å, and advances by (-2.8, 0.0) Å."}, "sites_and_saddles_in_r²SCAN+rVV10": {"lowest site": {"place": "an fcc hollow (above no atom of the second layer)", "nearest_neighbours_A": "1 Re at 2.77, 2 Re at 2.79", "height_over_the_clean_slab's_outermost_atom_A": 2.25, "most_displaced_atom_of_the_slab": "Re, by 0.08 Å", "adatom's_Bader_charge_e": 1.36, "adatom's_Hirshfeld_moment_muB": 0.0, "change_in_the_work_function_eV": -1.45, "atoms_around_the_adatom_A": "Y 0.00 0.00 0.00; Re 1.42 0.82 -2.23; Re -0.03 -1.67 -2.23; Re -1.47 0.82 -2.23; Re 2.71 -1.59 -2.23; Re -0.03 3.15 -2.23; Re -2.77 -1.59 -2.23"}, "saddle of the hop": {"energy_over_the_lowest_site_eV": 0.222, "place": "an hcp hollow (above an atom of the second layer)", "nearest_neighbours_A": "1 Re at 2.79, 1 Re at 2.80, 1 Re at 2.81", "height_over_the_clean_slab's_outermost_atom_A": 2.3, "most_displaced_atom_of_the_slab": "Re, by 0.06 Å", "adatom's_Bader_charge_e": 1.37, "adatom's_Hirshfeld_moment_muB": 0.0, "change_in_the_work_function_eV": -1.47, "adatom's_rough_share_of_the_motion_along_the_path": 0.96, "atoms_around_the_adatom_A": "Y 0.00 0.00 0.00; Re 0.02 1.62 -2.28; Re -1.40 -0.85 -2.27; Re 1.43 -0.84 -2.27; Re -2.71 1.55 -2.26; Re 2.74 1.55 -2.27; Re 0.01 -3.18 -2.27"}}, "clean_surface": {"work_function_eV": {"r²SCAN+rVV10": 5.11, "PBEsol": 5.07, "RPBE": 4.8}, "top_layer's_d_band_centre_from_the_Fermi_level_eV": {"r²SCAN+rVV10": {"Re": -0.39}}}, "free_atom": {"moment_muB": {"r²SCAN+rVV10": 1.0, "PBEsol": 1.0, "RPBE": 1.0}}, "run_times": ["r²SCAN+rVV10 relaxation of a bulk metal in the DFT code (2 atoms): 15 s on 8 vCPUs (AMD EPYC).", "r²SCAN+rVV10 relaxation of a clean slab (64 atoms): 492 s on 16 vCPUs (AMD EPYC).", "search for sites and paths on the learned potential PET-MAD-S v1.6.0 (65 atoms): 250 s on 8 vCPUs (AMD EPYC).", "r²SCAN+rVV10 single points that steer the search in the DFT code, 3 runs (65 atoms): 13 to 19 s each on one H100.", "search for sites and paths on the learned potential PET-OMat-S v1.0.0, corrected to the DFT points so far, 3 runs (65 atoms): 105 to 197 s each on 8 vCPUs (AMD EPYC).", "r²SCAN+rVV10 points that settle a minimum, and its search for lower states, in the DFT code, 2 runs (65 atoms): 41 to 118 s each on one H100.", "r²SCAN+rVV10 points that settle a saddle, and its search for lower states, in the DFT code (65 atoms): 61 s on one H100.", "r²SCAN+rVV10 single point of a clean slab, with the search for lower states, in the DFT code (64 atoms): 367 s on 16 vCPUs (AMD EPYC).", "r²SCAN+rVV10 states of a free atom in the DFT code (1 atoms): 132 s on 8 vCPUs (Intel Xeon).", "r²SCAN+rVV10 single points for the adatom's vibrations in the DFT code, 2 runs (65 atoms): 29 to 40 s each on one H100.", "PBEsol relaxation of a bulk metal in the DFT code (2 atoms): 9 s on 8 vCPUs (AMD EPYC).", "PBEsol relaxation of a clean slab, 2 runs (64 atoms): 19 to 189 s each on 16 vCPUs (AMD EPYC).", "PBEsol single point of a clean slab, with the search for lower states, in the DFT code (64 atoms): 184 s on 16 vCPUs (AMD EPYC).", "PBEsol states of a free atom in the DFT code (1 atoms): 35 s on 8 vCPUs (Intel Xeon).", "PBEsol points that settle a saddle, and its search for lower states, in the DFT code (65 atoms): 39 s on one H100.", "PBEsol points that settle a minimum, and its search for lower states, in the DFT code (65 atoms): 39 s on one H100.", "RPBE relaxation of a bulk metal in the DFT code (2 atoms): 8 s on 8 vCPUs (AMD EPYC).", "RPBE relaxation of a clean slab, 2 runs (64 atoms): 14 to 177 s each on 16 vCPUs (AMD EPYC).", "RPBE single point of a clean slab, with the search for lower states, in the DFT code (64 atoms): 188 s on 16 vCPUs (AMD EPYC).", "RPBE states of a free atom in the DFT code (1 atoms): 20 s on 8 vCPUs (AMD EPYC).", "RPBE points that settle a saddle, and its search for lower states, in the DFT code (65 atoms): 58 s on one H100.", "RPBE points that settle a minimum, and its search for lower states, in the DFT code (65 atoms): 37 s on one H100."]}